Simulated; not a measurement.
{"formula": "Sr2Rh5InB2", "space_group": "P4/mbm", "property": "plasma frequency and Fermi velocity", "method": {"name": "r²SCAN", "program": "The DFT code and BoltzTraP2 26.3.1", "known_error": "In our tests on 28 metals, its plasma frequencies missed the measured ones by 13% in the median and were mostly too high, most of all in the magnets Fe and FeSn, at 1.7 and 2.6 times the measured."}, "notes": ["BoltzTraP2 interpolated the bands from 1176 irreducible k-points. The sums over the Fermi surface are at 300 K, without spin–orbit coupling. The plasma frequency is Drude's, unscreened. All electrons are taken to have one mean free path λ, which isn't calculated. Correlations that make electrons heavier are left out."], "structure": {"cell": {"a": 10.086, "c": 3.057}, "sites": [["Sr", "4g", 0.1788, 0.6788, 0], ["Rh", "2c", 0, 0.5, 0.5], ["Rh", "8j", 0.0686, 0.2329, 0.5], ["In", "2a", 0, 0, 0], ["B", "4g", 0.3808, 0.8808, 0]], "relaxed_in": "r²SCAN", "starting_structure": "a calculated one from the Alexandria database"}, "values": {"plasma_frequency_eV": 3.52, "rms_fermi_velocity_1e5_m_per_s": 4.57, "resistivity_times_mean_free_path_1e-16_ohm_m2": 19.9, "lowest_plasma_frequency_eV": 3.52, "highest_plasma_frequency_eV": 3.53, "resistivity_times_mean_free_path_along_best_axis_1e-16_ohm_m2": 18.7, "resistivity_times_mean_free_path_along_worst_axis_1e-16_ohm_m2": 20.6}, "ground_state": {"method": "r²SCAN", "program": "dft", "energy_above_hull_meV_per_atom": 63, "magnetic_order": "none"}, "notes_on_the_results": {"notes": ["The plasma frequency is 3.53 eV in the ab plane and 3.52 along c, with a root mean square of 3.52. On their own k-mesh, these sums have 0.35 states per eV and atom at the Fermi level.", "The resistivity times λ is 20.6 × 10⁻¹⁶ Ω m² in the ab plane and 18.7 along c, with a harmonic mean of 19.9."]}, "run_times": {"this_property": ["r²SCAN single point with band energies, 10 runs (20 atoms, 144 k-points): from 15 s (bands at 42 k-points) to 75 s (bands at 320 k-points) on 16 vCPUs, summing to 8.9 min.", "BoltzTraP2, band interpolation and Boltzmann transport, 5 runs (20 atoms): from 4 s (13 bands, 200 irreducible k-points) to 12 s (14 bands, 1,176 irreducible k-points) on 4 vCPUs (Intel Xeon), summing to 35 s.", "Together these used 2.4 vCPU-hours."]}}